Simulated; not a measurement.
{"formula": "Ti2CS", "space_group": "P6_3/mmc", "property": "relaxed structure and ground state", "method": {"name": "optB86b-vdW", "program": "VASP 6.6.1", "in_general": "The crystal is relaxed with density functional theory in VASP, a plane-wave PAW code, using optB86b-vdW, a nonlocal van der Waals functional, with spin. DFT starts from a learned potential's guess (PET-MAD or PET-OMat) where that lies near the starting structure, and from the starting structure too where the guess goes far. A few collinear magnetic orders are tried wherever a moment survives, and the relaxation keeps the starting symmetry unless such an order lowers it. All this is at 0 K, for perfectly ordered crystals, without zero-point energy, spin–orbit coupling or a Hubbard U. VASP gives the energies, forces and stresses, and our own optimiser moves the atoms and the cell, with the stress corrected for the finite cutoff."}, "structure": {"cell": {"a": 3.187, "c": 11.212}, "sites": [["Ti", "4f", "1/3", "2/3", 0.5994], ["C", "2a", 0, 0, 0], ["S", "2c", "1/3", "2/3", 0.25]], "relaxed_in": "optB86b-vdW", "starting_structure": "a measured one from the Crystallography Open Database", "before_relaxation": {"space_group": "P6_3/mmc", "cell": {"a": 3.21, "c": 11.2}, "sites": [["Ti", "4f", "1/3", "2/3", 0.599], ["C", "2a", 0, 0, 0], ["S", "2c", "1/3", "2/3", 0.25]]}}, "values": {"volume_Å3_per_atom": 12.33, "density_g_per_cm3": 4.71, "formation_energy_eV_per_atom": -1.39, "band_gap_eV": 0.0, "magnetic_order": "none"}, "measured": ["Measured at an unlisted temperature: a = 3.210 Å and c = 11.200 Å (Wyckoff, Crystal Structures, volume 1, 1963; COD 9008971). The relaxed volume is 1.3% smaller. In the measured cell, the relaxed fractional coordinates put every atom within 0.01 Å of its measured place."], "notes_on_the_results": {"notes": ["Relaxed Ti₂CS: space group P6_3/mmc, 8 atoms in the primitive cell, 12.33 Å³ per atom, 4.71 g/cm³", "Neighbours: Ti has 3 C at 2.15 Å, 3 S at 2.50 Å and 10 Ti (3 at 2.89, 6 at 3.19 and 1 at 3.38 Å) [TiC₃S₃ octahedron, angles 79 to 96°]. C has 6 Ti at 2.15 Å. S has 6 Ti at 2.50 Å.", "Formation energy: −1.390 eV per atom, from ω-Ti (space group P6/mmm; optB86b-vdW puts this form 11 meV per atom lower than hcp Ti), graphite (space group P6_3/mmc) and orthorhombic S₈ (space group Fddd).", "Magnetism: no moments. No lower state came from starting with parallel spins.", "Band gap (optB86b-vdW): none, so it is a metal. Its electrons could fill whole bands, but these overlap the next by at least 0.89 eV. The density of states at the Fermi level, averaged over about 0.1 eV, is 0.24 per eV per atom."]}, "run_times": {"this_calculation": ["VASP, optB86b-vdW single point, 4 runs (8 atoms): from 38 s (300 k-points, light settings) to 85 s (588 k-points) on 16 vCPUs, summing to 3.6 min.", "The learned potential PET-OMat, finite-difference Hessian to precondition DFT's relaxation, 2 runs (8 atoms): 8 to 11 s each on 4 vCPUs.", "VASP, optB86b-vdW relaxation, 2 runs (8 atoms): 1.7 min (243 k-points, 4 steps) and 2.9 min (588 k-points, 3 steps) on 16 vCPUs (AMD EPYC).", "VASP, optB86b-vdW single point with band energies (8 atoms, 576 k-points, bands at 123 k-points): 2.0 min on 16 vCPUs (AMD EPYC).", "Together these used 2.8 vCPU-hours."]}}